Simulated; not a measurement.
{"formula": "ScNi2Si2", "space_group": "I4/mmm", "property": "vacancy", "of": {"defect": "Sc vacancy", "charge": 0}, "method": {"name": "r²SCAN supercell, relaxed in a fixed cell", "program": "dft", "known_error": "In 25 pure metals the vacancy's energy was 0.3 eV from the measured one on average and up to 1.1 eV off; no alloy or metallic compound was checked, and of magnetic compounds only two oxides, whose O vacancies were 0.3 and 0.9 eV too high."}, "notes": ["It is in a supercell of 60 atoms that repeats every 9.5 Å.", "In the compound the chemical potential of Sc is at most its element's, and wherever it is lower, the vacancy costs less by as much."], "caution": "Some of these results are doubtful; see the notes after them.", "structure": {"cell": {"a": 3.794, "c": 9.527}, "sites": [["Sc", "2a", 0, 0, 0], ["Ni", "4d", 0, 0.5, 0.25], ["Si", "4e", 0, 0, 0.3782]], "relaxed_in": "r²SCAN", "starting_structure": "a calculated one from the Materials Project"}, "values": {"formation_energy_with_its_atom_put_in_its_element_eV": 4.28, "the_same_with_no_atom_moved_eV": 4.33, "element_as": "hcp Sc (space group P6_3/mmc, ferromagnetic in r²SCAN, unlike the real metal; the moments lower that metal by about 40 meV per Sc atom)", "change_of_net_moment_muB": 0.0}, "ground_state": {"method": "r²SCAN", "program": "dft", "energy_above_hull_meV_per_atom": 0, "magnetic_order": "none"}, "notes_on_the_results": {"notes": ["The energy with no atom moved is rough, since it adds the gain by relaxing as found on the relaxation's coarser k-points.", "Relaxing moves the nearest atoms: 8 Si by 0.04 Å inwards; 8 Ni by 0.03 Å outwards.", "The final run's finer k-points lowered the vacancy's energy by 0.11 eV, which is included. A learned potential (PET-OMat) gave DFT its first guess, and found no other low minimum by pushing the atoms around this vacancy."]}, "run_times": {"this_property": ["The learned potential PET-OMat, relaxations of a supercell with a vacancy (59 atoms, 1 defect position): 47 s on 16 vCPUs (AMD EPYC).", "r²SCAN relaxation in a fixed cell, 2 runs (3×3×3 k-mesh, 4 steps): 17 s (59 atoms) and 24 s (60 atoms) on 16 vCPUs (AMD EPYC).", "r²SCAN single point, 5 runs: from 15 s (59 atoms, 3×3×3 k-mesh) to 58 s (59 atoms, 180 k-points) on 16 vCPUs (AMD EPYC), summing to 3.0 min.", "r²SCAN single point (5 atoms, 324 k-points): 8 s on 4 vCPUs (Intel Xeon).", "Together these used 73 vCPU-minutes.", "Its runs, timed or not, include those on the perfect crystal, but not any shared ones behind its element's energy."]}}